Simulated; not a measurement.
{"formula": "Cs2KMnF6", "space_group": "Fm-3m", "property": "the elastic constants, and the bulk, shear and Young's moduli", "method": {"name": "small strains, starting from the crystal as relaxed in SCAN", "program": "VASP 6.6.1", "run_in": "SCAN", "as_run": ["VASP strained the relaxed crystal, in SCAN."], "in_general": "The cell is strained slightly along each independent direction, its atoms are relaxed, and the elastic constants are read from the stresses, in the ground state's own method and magnetic order. The moduli are Hill's means for a dense polycrystal at 0 K. They say how a perfect crystal gives at first, and nothing of when it yields or breaks. Our DFT code, VASP or ABINIT gives the forces and stresses, and our own scripts fit the constants to them. Outside our DFT code they also relax the atoms, and they correct VASP's stress for its cutoff."}, "notes": ["VASP strained the relaxed crystal, in SCAN."], "structure": {"cell": {"a": 8.993}, "sites": [["Cs", "8c", 0.25, 0.25, 0.25], ["K", "4a", 0, 0, 0], ["Mn", "4b", 0.5, 0.5, 0.5], ["F", "24e", 0.2841, 0, 0]], "relaxed_in": "SCAN", "starting_structure": "a calculated one from the Materials Project"}, "values": {"bulk_modulus_in_GPa": 42, "shear_modulus_in_GPa": 19, "Young's_modulus_in_GPa": 50}, "notes_on_the_results": {"notes": ["Elastic constants in GPa (atoms relaxed under strains of about 1%, averaged over magnetic domains): C₁₁ = 76.8, C₁₂ = 24.6, C₄₄ = 15.8.", "A polycrystal, by Hill's mean: bulk modulus 42.0 GPa, shear modulus 19.3 GPa, Young's modulus 50.3 GPa, Poisson's ratio 0.30."]}, "run_times": {"this_calculation": ["The learned potential PET-OMat, finite-difference Hessian to precondition DFT's relaxation, 5 runs (20 atoms): 9 to 11 s each on 4 vCPUs (AMD EPYC), summing to 51 s.", "VASP, SCAN relaxation in a fixed cell for the elastic constants, 2 runs (20 atoms, 64 k-points, spin-polarised, 4 steps): 31 to 49 min each on 32 vCPUs (AMD EPYC).", "VASP, SCAN relaxation in a fixed cell for the elastic constants, 3 runs (20 atoms, 64 k-points, spin-polarised): from 17 min (2 steps) to 30 min (3 steps) on 16 vCPUs, summing to 70 min.", "Together these used 62 vCPU-hours."]}}